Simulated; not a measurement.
{"formula": "BaPdSb2", "space_group": "Cmcm", "property": "Seebeck coefficient against doping and temperature", "of": {"carriers": "holes"}, "method": {"name": "Boltzmann equation at a constant relaxation time, on r²SCAN's bands with spin–orbit coupling and without rVV10", "program": "The DFT code and BoltzTraP2 26.3.1", "known_error": "In our tests on six undoped semimetals at 300 K, it had the wrong sign in four, and missed the measured coefficients by 9 to 177 μV/K. In later tests with the DFT code on ScAs and WSi₂, whose bands overlap by over 1 eV, it had the right signs, and missed their small coefficients by up to 7 μV/K. Our only test on a doped crystal whose bands overlap by over 0.1 eV in r²SCAN was Cu₃SbSe₄, which is really a semiconductor, and there it missed measured coefficients by up to 340 μV/K."}, "notes": ["Each mass is that of one parabolic band with as many holes and the same conductivity or Seebeck coefficient. Those are of the holes alone, and count the undoped crystal's own among them.", "The values without an axis are for grains of all orientations side by side.", "While one sign of carrier conducts, the coefficient depends on how the relaxation time changes with energy, and not on its length. The second set of values has scattering in proportion to the density of states, which in doped crystals missed measurements by more, nearly always falling short, and sometimes had the wrong sign. Among undoped semimetals it had the measured sign in CoSi, NbP, NbAs, TaAs and ScAs, but on r²SCAN's bands not in Fe₂VAl.", "Doping only moves the Fermi level in the static crystal's bands, which is crude at 10²¹ per cm³. Phonon drag and polarons are left out, and whether the crystal can be so doped or so heated isn't calculated."], "caution": "Some of these results are doubtful; see the notes after them.", "values": {"seebeck_coefficient_microvolt_per_K": null}, "structure": {"cell": {"a": 4.911, "b": 18.561, "c": 4.913}, "sites": [["Ba", "4c", 0, 0.1069, 0.25], ["Pd", "4c", 0, 0.3132, 0.25], ["Sb", "4c", 0, 0.4572, 0.25], ["Sb", "4c", 0, 0.7495, 0.25]], "relaxed_in": "r²SCAN+rVV10", "starting_structure": "a calculated one from the Materials Project"}, "ground_state": {"method": "r²SCAN+rVV10", "program": "dft", "energy_above_hull_meV_per_atom": 0, "magnetic_order": "none"}, "notes_on_the_results": {"notes": ["The interpolation misses further points by about 13 meV, which is more than our check allows. So the figures are only a guide, and aren't counted as this crystal's values.", "The undoped crystal's own electrons and holes change the coefficient by 10 μV/K or more up to 10²¹ per cm³ at 300 K, up to 10²¹ at 600 K and up to 10²¹ at 900 K, and the second set's often at heavier doping and lower temperature too. Those values, of which some even have their sign reversed, hang on the overlap, and on giving electrons and holes the same relaxation time.", "The bands have an overlap of 1.20 eV, against an overlap of 1.18 eV without spin–orbit coupling. A narrow gap or an overlap can change much with the method, and these results with it.", "Within 0.3 eV of their top, the valence bands have maxima at a point near k = (0, 0.48, 0) (2 valleys), at a point near k = (0.14, 1, 0) (2 valleys, 0.01 eV lower) and at a point near k = (0, 0, 0.21) (2 valleys, 0.21 eV lower). Here k is in the reciprocal axes of the conventional cell. Valleys with a barrier of under 15 meV between them count as one.", "BoltzTraP2 interpolated the bands from 738 k-points that symmetry leaves distinct, and misses further points in and around the overlap by about 13 meV.", "If the real crystal has a gap, even HSE06 may leave it too narrow or closed, since the structure was relaxed without one, which can move the bonds that set it.", "The undoped values hang on the overlap, and the coefficient above all on the assumption that electrons and holes have the same relaxation time. At 300 and 600 K the two sets disagree even in its sign, so the bands alone don't settle it.", "The highest power factor is sought among the dopings of 10¹⁷ to 10²¹ per cm³ that give the coefficient the carriers' own sign, and leave the Fermi level within 0.5 eV of the overlap. At 900 K there is no such doping. At 300 and 600 K its coefficient is under 100 μV/K in size, so the carriers' own conduction of heat would leave a poor thermoelectric."]}, "run_times": {"this_property": ["r²SCAN single point, 2 runs (8 atoms): 7 s (48 k-points) and 21 s (400 k-points) on 4 vCPUs (AMD EPYC).", "r²SCAN single point with band energies (8 atoms, 216 k-points, bands at 202 k-points): 12 s on 16 vCPUs (AMD EPYC).", "r²SCAN+SOC single point with band energies, 4 runs (8 atoms, 280 k-points): from 39 s (bands at 43 k-points) to 83 s (bands at 264 k-points) on 16 vCPUs (AMD EPYC), summing to 4.2 min.", "BoltzTraP2, band interpolation and Boltzmann transport (8 atoms, 11 bands, 738 irreducible k-points): 17 s on 4 vCPUs (Intel Xeon).", "BoltzTraP2, band interpolation and search for valleys (8 atoms, 11 bands, 738 irreducible k-points): 14 s on 4 vCPUs (Intel Xeon).", "Together these used 74 vCPU-minutes."]}}